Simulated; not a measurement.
{"material": "amorphous SiO₂/largely crystalline HfO₂ with an oxide layer of Tl, at 3.6×10¹⁴ cations/cm²", "family": "thinner and thicker dipole layers between amorphous silica and largely crystalline hafnia", "design": {"dopant": "Tl", "codopant": null, "share": 50, "cations": 4}, "added_cations_1e14_per_cm2": {"Tl": 3.63}, "method": "Learned potentials made this structure. NEP89 quenched the two films, and PET-MAD relaxed them, and then, with every mass set to 25 u, melted the middle of the stack at 5000 K, held it at 3200 K for 4.5 ps, cooled it to 1400 K in 9 ps and then to 100 K, and relaxed it. r²SCAN at 500 eV (PAW, Γ point, dipole correction) then relaxed it for up to 12 steps, towards 0.12 eV/Å. Atoms tagged 0 stayed where the potentials put them, and those tagged 2 moved as one body. The undoped stacks' and crystalline oxides' values were calculated beforehand in the DFT code, with the same PAW files. A threshold shift is the vacuum step of a blank, which is the same stack with a layer of HfO₂, less this stack's. The blank's layer has as many cations as this one. What HSE06 adds to the blank is taken from a blank with eight. No cell was tested for whether bonds still join the silica to the hafnia.", "check_against_measurements": "At this dose the method failed its check. With La, Al and Y, mean shifts from the blank were 0.165 V off, where predicting no shift gives 0.166, though the three came out in the measured order. From the stack with no layer, which wasn't the check's zero, they were 0.05 V off. The measured values were interpolated or scaled from other doses, and the other elements and quantities are unchecked at this one. No measured shift was compared for Tl.", "limits": "There is no silicon channel, gate metal or fixed charge, and the layer was put at the interface by hand. The potentials have no explicit long-range electrostatics. PET-MAD's energies favour large dipoles more than r²SCAN's do, so it probably exaggerates differences between layers. The slab's free faces can set its gap. The melt's height is fixed by an assumed volume for each oxide, which the added thickness mostly repeats.", "note": "This is one small glass. Its step scatters from glass to glass by 0.6 to 1.2 V, depending on the layer, so only the mean of many is a prediction. A state's shares are as the DFT code divides it among the atoms, and another division would give other shares.", "zero_of_the_shifts": "The blank only adds HfO₂ to HfO₂, which should shift nothing, yet its vacuum step lies 0.21 ± 0.05 V from that of the stack with no layer, for an unknown cause. So the zero of these shifts is unsure by about that much, and those from the blank were mostly more negative than the measured ones.", "threshold_shift_of_all_cells_V": {"mean": -0.675, "standard_error": 0.078, "cells": 127, "mean_from_the_stack_with_no_layer": -0.463}, "r2SCAN": {"vacuum_step_hafnia_less_silica_eV": -0.617, "slab_gap_eV": 3.766, "highest_filled_state_shares": {"O": 0.71, "Si": 0.01, "Hf": 0.03, "Tl": 0.25}, "lowest_empty_state_shares": {"O": 0.45, "Si": 0.01, "Hf": 0.25, "Tl": 0.29}, "threshold_shift_V": -1.043, "largest_force_left_eV_per_angstrom": 0.103, "dopants": {"Tl": {"effective_coordination_number": 4.87, "oxygen_bond_angstrom": 2.713, "share_of_its_oxygens_on_Si": 0.33, "share_of_its_oxygens_on_Hf": 0.89}}, "Si_O_Si_bridges": 45, "oxygens_on_one_Si": 6, "O_O_bonds": 0}, "structure_from_the_learned_potentials": {"cell_angstrom": [10.5, 10.5, 28.0], "elements": "O Si O O O O Si O O O Si O O O Si O O Si O Si O Si O O O Si O Si Si O Si Si O O O O Si O O O O O Si O O O O O Si Si Si Si O O O O O O O O Si O O Si Si Si O O Si O Si O O Hf O Hf Hf Hf Hf O Hf O Hf Hf O O Hf O Hf O Hf O Hf O O Hf O O O Hf O Hf O O O O O O O O O O Hf O O O O O O O O O O O Hf Hf Hf O Hf O O Hf O O O O Hf O Hf O Hf O O O O Tl Tl Tl O Tl", "tags": "010100001001101001000101011101000010001111011110110101011011111010010011112211221221121212112222111112212221122121222111122212211112121112222121111111", "positions_angstrom": [[2.121, 7.28, 5.369], [6.254, 9.241, 9.996], [10.264, 1.556, 8.104], [6.838, 6.267, 13.298], [2.691, 8.242, 7.858], [8.355, 8.876, 6.923], [4.831, 10.38, 6.252], [0.05, 10.174, 6.143], [5.457, 1.841, 11.722], [6.27, 8.581, 8.491], [0.687, 0.964, 6.88], [2.456, 9.001, 11.744], [1.516, 2.674, 9.994], [10.127, 7.461, 5.74], [1.096, 8.136, 11.474], [0.096, 8.623, 8.156], [5.405, 4.219, 6.518], [5.571, 4.427, 9.917], [1.073, 3.748, 7.708], [0.381, 2.865, 8.863], [3.674, 9.359, 5.674], [9.148, 3.108, 11.255], [3.021, 3.514, 5.845], [7.603, 8.973, 10.845], [0.8, 4.905, 5.385], [6.242, 5.612, 14.647], [4.86, 6.302, 15.216], [4.003, 2.226, 11.1], [0.868, 6.426, 5.952], [6.511, 3.095, 9.645], [1.425, 3.586, 6.133], [3.498, 0.993, 8.475], [4.831, 1.484, 5.778], [4.603, 10.494, 7.845], [6.371, 0.371, 9.811], [6.742, 6.724, 6.761], [9.913, 8.779, 6.693], [4.023, 2.496, 8.077], [3.57, 1.02, 10.079], [1.815, 4.722, 11.729], [3.183, 9.758, 16.692], [8.389, 4.297, 12.039], [6.857, 8.356, 7.005], [3.553, 6.7, 12.328], [0.984, 6.997, 12.628], [9.642, 3.504, 9.743], [6.332, 5.402, 10.952], [1.055, 6.288, 7.571], [2.179, 5.902, 12.807], [7.543, 5.689, 11.954], [1.317, 7.613, 8.461], [8.676, 8.432, 11.918], [0.813, 2.128, 5.73], [10.191, 8.941, 11.534], [2.126, 0.716, 7.622], [4.456, 8.85, 13.563], [2.762, 2.326, 12.173], [6.137, 9.443, 6.009], [8.156, 1.822, 11.221], [1.334, 7.384, 10.044], [3.92, 8.325, 12.122], [0.016, 2.78, 12.118], [2.095, 5.192, 14.262], [5.452, 5.758, 7.132], [6.662, 1.746, 10.589], [3.242, 7.932, 6.34], [4.287, 6.706, 6.525], [4.983, 8.688, 10.901], [4.372, 2.923, 6.534], [5.309, 5.519, 8.738], [1.496, 3.169, 11.545], [8.643, 6.818, 11.628], [6.09, 1.299, 16.937], [9.729, 3.563, 18.135], [2.732, 3.301, 20.61], [4.482, 4.715, 21.096], [6.534, 2.778, 18.67], [4.242, 0.845, 17.481], [4.482, 9.962, 21.11], [6.236, 5.827, 20.816], [5.388, 5.735, 17.358], [9.731, 3.298, 20.614], [0.982, 4.713, 21.096], [6.192, 8.685, 18.394], [4.57, 4.752, 19.025], [2.732, 0.575, 20.814], [9.594, 0.262, 18.268], [4.481, 8.589, 22.581], [2.573, 8.658, 18.414], [7.978, 3.34, 22.569], [7.704, 9.757, 15.119], [4.533, 2.108, 18.987], [9.733, 2.047, 22.198], [2.731, 8.549, 20.626], [4.478, 3.343, 22.567], [0.983, 9.961, 21.11], [8.286, 1.805, 18.642], [6.672, 6.848, 18.382], [1.06, 4.247, 18.978], [4.092, 8.279, 15.469], [6.124, 4.018, 14.297], [7.984, 4.713, 21.1], [0.982, 6.147, 22.627], [3.248, 4.878, 16.93], [4.482, 0.904, 22.626], [6.229, 3.303, 20.612], [6.23, 8.55, 20.626], [2.844, 2.154, 17.043], [7.968, 4.358, 18.941], [0.983, 0.903, 22.628], [0.985, 3.342, 22.567], [0.932, 9.833, 18.898], [2.732, 7.294, 22.205], [4.3, 7.556, 17.58], [7.988, 6.147, 22.63], [9.732, 0.57, 20.818], [6.234, 0.576, 20.816], [6.168, 9.033, 16.26], [7.284, 1.0, 14.467], [8.323, 8.843, 13.45], [1.533, 7.13, 17.92], [9.733, 5.825, 20.812], [9.73, 8.547, 20.625], [4.482, 6.148, 22.625], [6.941, 2.646, 15.551], [7.981, 9.961, 21.112], [6.232, 2.051, 22.197], [9.17, 10.132, 16.402], [2.95, 3.544, 18.494], [5.93, 3.764, 17.022], [4.208, 3.75, 10.519], [2.733, 2.052, 22.196], [4.48, 9.815, 18.948], [2.731, 5.827, 20.811], [2.309, 7.602, 15.327], [8.686, 3.11, 16.21], [1.748, 5.936, 16.284], [7.982, 0.902, 22.631], [9.734, 7.293, 22.205], [0.982, 8.588, 22.581], [6.234, 7.296, 22.207], [7.892, 9.666, 18.923], [7.977, 8.587, 22.583], [0.066, 4.922, 16.713], [0.174, 1.84, 17.743], [9.387, 5.313, 14.668], [9.386, 7.106, 18.326], [0.272, 1.687, 15.272], [7.147, 5.846, 15.954], [3.563, 3.161, 14.693]]}, "structure_after_r2SCAN": {"cell_angstrom": [10.5, 10.5, 28.0], "elements": "O Si O O O O Si O O O Si O O O Si O O Si O Si O Si O O O Si O Si Si O Si Si O O O O Si O O O O O Si O O O O O Si Si Si Si O O O O O O O O Si O O Si Si Si O O Si O Si O O Hf O Hf Hf Hf Hf O Hf O Hf Hf O O Hf O Hf O Hf O Hf O O Hf O O O Hf O Hf O O O O O O O O O O Hf O O O O O O O O O O O Hf Hf Hf O Hf O O Hf O O O O Hf O Hf O Hf O O O O Tl Tl Tl O Tl", "tags": "010100001001101001000101011101000010001111011110110101011011111010010011112211221221121212112222111112212221122121222111122212211112121112222121111111", "positions_angstrom": [[2.121, 7.28, 5.369], [6.357, 9.252, 9.982], [10.264, 1.556, 8.104], [7.1, 6.294, 13.186], [2.691, 8.242, 7.858], [8.355, 8.876, 6.923], [4.831, 10.38, 6.252], [0.05, 10.174, 6.143], [5.523, 1.816, 11.689], [6.27, 8.581, 8.491], [0.687, 0.964, 6.88], [2.613, 8.967, 11.735], [1.541, 2.654, 9.966], [10.127, 7.461, 5.74], [1.248, 8.111, 11.472], [0.096, 8.623, 8.156], [5.405, 4.219, 6.518], [5.636, 4.426, 9.901], [1.073, 3.748, 7.708], [0.381, 2.865, 8.863], [3.674, 9.359, 5.674], [9.229, 3.084, 11.246], [3.021, 3.514, 5.845], [7.725, 9.021, 10.817], [0.8, 4.905, 5.385], [6.686, 5.51, 14.524], [5.288, 6.111, 15.133], [4.066, 2.216, 11.087], [0.868, 6.426, 5.952], [6.554, 3.084, 9.602], [1.425, 3.586, 6.133], [3.498, 0.993, 8.475], [4.831, 1.484, 5.778], [4.603, 10.494, 7.845], [6.448, 0.375, 9.766], [6.742, 6.724, 6.761], [9.913, 8.779, 6.693], [4.023, 2.496, 8.077], [3.608, 1.015, 10.073], [1.864, 4.712, 11.669], [3.723, 9.568, 16.599], [8.543, 4.319, 11.993], [6.857, 8.356, 7.005], [3.704, 6.643, 12.221], [1.167, 6.982, 12.64], [9.666, 3.515, 9.731], [6.468, 5.388, 10.887], [1.055, 6.288, 7.571], [2.347, 5.851, 12.751], [7.727, 5.704, 11.824], [1.317, 7.613, 8.461], [8.844, 8.411, 11.811], [0.813, 2.128, 5.73], [10.358, 8.942, 11.47], [2.126, 0.716, 7.622], [4.692, 8.759, 13.487], [2.824, 2.318, 12.148], [6.137, 9.443, 6.009], [8.209, 1.826, 11.204], [1.42, 7.362, 10.032], [4.074, 8.267, 12.076], [0.09, 2.732, 12.097], [2.384, 5.098, 14.178], [5.452, 5.758, 7.132], [6.725, 1.745, 10.555], [3.242, 7.932, 6.34], [4.287, 6.706, 6.525], [5.105, 8.662, 10.857], [4.372, 2.923, 6.534], [5.309, 5.519, 8.738], [1.559, 3.151, 11.518], [8.803, 6.822, 11.391], [6.757, 1.13, 16.745], [10.318, 3.336, 17.989], [3.342, 3.064, 20.465], [5.092, 4.478, 20.951], [7.149, 2.582, 18.512], [4.914, 0.609, 17.299], [5.092, 9.725, 20.964], [6.846, 5.59, 20.671], [5.91, 5.543, 17.246], [10.341, 3.06, 20.469], [1.592, 4.475, 20.951], [6.773, 8.463, 18.292], [5.159, 4.492, 18.878], [3.342, 0.338, 20.668], [10.18, 0.051, 18.109], [5.091, 8.351, 22.436], [3.146, 8.46, 18.311], [8.588, 3.103, 22.424], [8.124, 9.706, 15.039], [5.162, 1.852, 18.813], [10.343, 1.809, 22.053], [3.341, 8.312, 20.481], [5.088, 3.106, 22.422], [1.593, 9.724, 20.964], [8.896, 1.594, 18.515], [7.234, 6.628, 18.241], [1.673, 3.984, 18.808], [4.552, 8.097, 15.381], [6.652, 3.924, 14.142], [8.594, 4.476, 20.954], [1.592, 5.91, 22.482], [3.774, 4.642, 16.802], [5.093, 0.667, 22.481], [6.839, 3.066, 20.467], [6.84, 8.313, 20.481], [3.515, 1.907, 16.847], [8.569, 4.145, 18.792], [1.593, 0.666, 22.483], [1.595, 3.104, 22.422], [1.513, 9.637, 18.762], [3.342, 7.057, 22.06], [4.835, 7.337, 17.498], [8.598, 5.91, 22.485], [10.342, 0.333, 20.673], [6.844, 0.338, 20.671], [6.604, 8.932, 16.17], [7.777, 0.914, 14.264], [8.57, 8.717, 13.38], [2.097, 6.903, 17.914], [10.343, 5.588, 20.667], [10.34, 8.309, 20.48], [5.092, 5.911, 22.48], [7.528, 2.552, 15.375], [8.591, 9.723, 20.966], [6.842, 1.814, 22.052], [9.68, 9.982, 16.237], [3.551, 3.27, 18.336], [6.518, 3.588, 16.875], [4.286, 3.752, 10.534], [3.343, 1.814, 22.05], [5.082, 9.609, 18.813], [3.341, 5.59, 20.666], [2.769, 7.425, 15.318], [9.265, 2.93, 16.07], [2.247, 5.742, 16.267], [8.592, 0.664, 22.486], [10.344, 7.056, 22.06], [1.592, 8.351, 22.436], [6.844, 7.059, 22.062], [8.484, 9.446, 18.769], [8.588, 8.35, 22.438], [0.538, 4.788, 16.626], [0.77, 1.615, 17.55], [9.842, 5.201, 14.568], [9.951, 6.906, 18.23], [0.95, 1.36, 15.131], [7.628, 5.748, 15.797], [4.081, 3.141, 14.54]]}, "run_times": ["melt and quench of 2 cells with the learned potential PET-MAD, 64 runs (150 atoms): 1,851 to 4,333 s each on 4 vCPUs (AMD EPYC, Intel Xeon).", "r²SCAN relaxation, 127 runs (150 atoms): 107 to 1,980 s each on 16 vCPUs (AMD EPYC, Intel Xeon).", "HSE06 single point, 4 runs (150 atoms): 478 to 861 s each on 16 vCPUs (AMD EPYC, Intel Xeon)."]}